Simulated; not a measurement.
{"material": "amorphous Hf₀.₉Mg₀.₁O₁.₉ on GaN", "family": "amorphous insulators on GaN and silicon carbide", "design": {"channel": "GaN", "host": "Hf", "guest": "Mg", "share": 0.1, "nitrogen": 0}, "what": "one cell of amorphous Hf₀.₉Mg₀.₁O₁.₉", "formula": "Hf32Mg4O68", "method": "Quenched from the melt with the learned potential PET-MAD, which also gave the vibrations, and relaxed with its cell in r²SCAN (our DFT code). The gap with vibrations is from one snapshot, so its difference from the gap at rest is noisy. A gap is at Γ. It passes over one filled level for every 20 anions, and up to as many empty ones that are spread over fewer than ten atoms. The optical permittivity is from r²SCAN in VASP.", "check_against_measurements": {"summary": "Barriers for holes were compared with 18 photoemission values from three groups, mostly of simple oxides on GaN. A change of insulator within one group's values was 0.63 eV off, against 1.03 eV for predicting no change, but among the metal oxides alone it was hardly better than predicting no change. Barriers for electrons failed the same check (1.6 eV off, no better than no change), and oxynitrides, the interface's own dipole and the other properties are unchecked.", "properties": {"barrier for holes": {"bar": "missed, with an error in a change of 0.63 eV, where 0.5 was allowed and predicting no change gives 1.03", "least_change_taken_as_resolved": "0.65 eV"}}, "failed": {"barrier for electrons": "an error in a change of 1.63 eV, against a bar of 0.50 and 1.60 for predicting no change"}}, "known_limit": "Against 12 measured cases on GaN and SiC, ten of this method's conduction edges were within about 0.8 eV, as often high as low. MgO's was about 3 eV too low, and that of an oxide of Al and Ti 1.5 eV too high. So a change in the barrier for electrons between insulators was no better than predicting none.", "caveats": ["By our own rule, a cell is partly crystallised if its cations' strongest Bragg peak is over half a perfect crystal's. Glassy ones have 0.15 to 0.4 of it, and some lie between.", "The hybrid's gaps of these glasses can miss those of real films by about 2 eV either way. Silica's is 9.9 eV against a measured 8.9 (Afanas'ev and Stesmans, 2000), and MgO's barriers on GaN are 2.3 eV for holes and 0.1 for electrons, against a measured 1.2 and 2.8 (Supardan and colleagues, 2019)."], "quench_ps": 14.4, "partly_crystallised": false, "density_g_cm3": 8.718, "optical_permittivity_zz": 4.069, "gap_ev": {"r2scan": 4.65, "hse06": 5.72, "dielectric_dependent_pbe0": 6.434, "dielectric_dependent_pbe0_with_vibrations": 5.997}, "cations": {"Hf": {"anions_around": 6.594, "median_bond_angstrom": 2.115}, "Mg": {"anions_around": 4.75, "median_bond_angstrom": 2.012}}, "largest_force_left_ev_angstrom": 0.061, "structure_from_learned_potential": {"lattice_angstrom": [[10.978, 0.0, 0.0], [0.0, 10.978, 0.0], [0.0, 0.0, 10.978]], "sites_fractional": [["Hf", 0.4379, 0.8037, 0.2864], ["O", 0.0603, 0.5438, 0.7861], ["O", 0.8747, 0.7571, 0.6576], ["Hf", 0.9648, 0.1684, 0.838], ["O", 0.3472, 0.3637, 0.2101], ["O", 0.1076, 0.2676, 0.5484], ["O", 0.498, 0.1484, 0.9994], ["Mg", 0.1714, 0.6837, 0.7293], ["O", 0.5297, 0.4972, 0.2283], ["O", 0.8508, 0.8086, 0.4165], ["O", 0.0528, 0.7636, 0.8542], ["O", 0.8664, 0.2955, 0.4597], ["O", 0.2699, 0.8624, 0.3705], ["O", 0.4972, 0.5494, 0.7749], ["Hf", 0.2335, 0.5743, 0.464], ["Hf", 0.1956, 0.9987, 0.2462], ["Mg", 0.5218, 0.0692, 0.1596], ["O", 0.8061, 0.4053, 0.2076], ["Hf", 0.9037, 0.6391, 0.8101], ["Hf", 0.5318, 0.047, 0.5383], ["O", 0.0052, 0.7134, 0.1132], ["Hf", 0.3226, 0.5503, 0.1818], ["Hf", 0.6966, 0.5459, 0.2854], ["O", 0.8973, 0.6155, 0.2984], ["O", 0.6902, 0.6575, 0.0776], ["O", 0.5372, 0.7593, 0.9098], ["O", 0.3033, 0.3917, 0.4425], ["Hf", 0.4039, 0.4143, 0.6877], ["O", 0.3732, 0.723, 0.1304], ["O", 0.692, 0.3492, 0.666], ["O", 0.177, 0.1466, 0.357], ["O", 0.0223, 0.9351, 0.2456], ["Hf", 0.3833, 0.8598, 0.0043], ["Hf", 0.8188, 0.3479, 0.0312], ["O", 0.316, 0.2464, 0.6828], ["Mg", 0.1446, 0.7019, 0.9968], ["O", 0.5069, 0.4596, 0.5494], ["O", 0.1672, 0.58, 0.2904], ["Hf", 0.2772, 0.212, 0.5041], ["Hf", 0.7921, 0.9109, 0.7375], ["O", 0.1064, 0.701, 0.5343], ["Hf", 0.0472, 0.4241, 0.6467], ["Hf", 0.4639, 0.3294, 0.0679], ["Hf", 0.0307, 0.2799, 0.3785], ["Mg", 0.1479, 0.2794, 0.0912], ["O", 0.0454, 0.4833, 0.4705], ["Hf", 0.4554, 0.7384, 0.7363], ["O", 0.1624, 0.901, 0.6907], ["O", 0.6852, 0.9278, 0.5948], ["Hf", 0.6908, 0.8352, 0.0114], ["Hf", 0.908, 0.8003, 0.2345], ["Hf", 0.0175, 0.5342, 0.1662], ["Hf", 0.7821, 0.2138, 0.6019], ["O", 0.3043, 0.7474, 0.8588], ["O", 0.6133, 0.7205, 0.3089], ["O", 0.8726, 0.0694, 0.7005], ["O", 0.9679, 0.0036, 0.9327], ["O", 0.0659, 0.3637, 0.223], ["O", 0.2366, 0.4867, 0.6501], ["O", 0.8087, 0.788, 0.8794], ["O", 0.7722, 0.175, 0.1238], ["O", 0.3259, 0.6978, 0.6056], ["O", 0.9785, 0.2439, 0.0093], ["O", 0.6012, 0.7031, 0.6242], ["O", 0.8115, 0.9149, 0.1309], ["O", 0.3325, 0.995, 0.8852], ["O", 0.5483, 0.8973, 0.1092], ["Hf", 0.2762, 0.8737, 0.5589], ["O", 0.1228, 0.1055, 0.1202], ["O", 0.924, 0.1585, 0.2885], ["O", 0.177, 0.5403, 0.0656], ["O", 0.5362, 0.9116, 0.4079], ["O", 0.3771, 0.6387, 0.3566], ["O", 0.6618, 0.3907, 0.3847], ["O", 0.4634, 0.2103, 0.46], ["O", 0.9178, 0.4986, 0.0055], ["O", 0.477, 0.297, 0.8304], ["O", 0.6769, 0.9835, 0.8776], ["O", 0.3362, 0.0423, 0.5282], ["O", 0.7287, 0.5616, 0.8179], ["O", 0.2915, 0.2807, 0.9925], ["O", 0.6916, 0.1342, 0.4523], ["Hf", 0.9315, 0.6481, 0.4965], ["Hf", 0.7457, 0.2404, 0.305], ["O", 0.7845, 0.231, 0.8808], ["O", 0.555, 0.2366, 0.2285], ["O", 0.4275, 0.5043, 0.0153], ["O", 0.1981, 0.8718, 0.0379], ["Hf", 0.9361, 0.0738, 0.1199], ["O", 0.1437, 0.1291, 0.8266], ["Hf", 0.6753, 0.5239, 0.637], ["Hf", 0.3257, 0.1747, 0.8556], ["Hf", 0.6735, 0.7869, 0.4736], ["Hf", 0.4778, 0.3678, 0.3633], ["O", 0.8823, 0.5313, 0.639], ["O", 0.4438, 0.9, 0.6537], ["O", 0.366, 0.9768, 0.1853], ["O", 0.6381, 0.3904, 0.0038], ["Hf", 0.137, 0.9342, 0.8707], ["O", 0.7365, 0.6, 0.4699], ["O", 0.6091, 0.1308, 0.6842], ["Hf", 0.5902, 0.565, 0.9498], ["Hf", 0.6214, 0.1661, 0.8597], ["O", 0.9383, 0.2944, 0.7092]]}, "structure_after_r2scan": {"lattice_angstrom": [[11.055, 0.067, -0.187], [0.067, 11.085, -0.087], [-0.187, -0.087, 10.724]], "sites_fractional": [["Hf", 0.433, 0.7965, 0.3011], ["O", 0.0637, 0.5442, 0.7951], ["O", 0.8654, 0.7532, 0.6565], ["Hf", 0.9673, 0.1688, 0.8321], ["O", 0.3487, 0.3718, 0.2131], ["O", 0.1113, 0.2683, 0.5454], ["O", 0.4922, 0.1495, 0.9993], ["Mg", 0.1739, 0.6758, 0.733], ["O", 0.5322, 0.4946, 0.2228], ["O", 0.8523, 0.8071, 0.4167], ["O", 0.055, 0.7691, 0.8486], ["O", 0.8662, 0.2912, 0.4588], ["O", 0.2643, 0.857, 0.3755], ["O", 0.4962, 0.5477, 0.7729], ["Hf", 0.2336, 0.5734, 0.4678], ["Hf", 0.1952, 0.9898, 0.2361], ["Mg", 0.5154, 0.0707, 0.1628], ["O", 0.8043, 0.4012, 0.2054], ["Hf", 0.904, 0.6329, 0.817], ["Hf", 0.5365, 0.0505, 0.5385], ["O", 0.0017, 0.7137, 0.1097], ["Hf", 0.3232, 0.5519, 0.1774], ["Hf", 0.6965, 0.5488, 0.2813], ["O", 0.8999, 0.6147, 0.2953], ["O", 0.6915, 0.655, 0.0849], ["O", 0.5382, 0.7528, 0.9107], ["O", 0.307, 0.3926, 0.4542], ["Hf", 0.4054, 0.4089, 0.6844], ["O", 0.3827, 0.7225, 0.1342], ["O", 0.6899, 0.3531, 0.6608], ["O", 0.1763, 0.1459, 0.3461], ["O", 0.0221, 0.9345, 0.2478], ["Hf", 0.386, 0.8576, 0.0062], ["Hf", 0.8184, 0.3489, 0.0243], ["O", 0.3142, 0.2449, 0.6825], ["Mg", 0.1409, 0.7089, 0.9995], ["O", 0.5076, 0.4647, 0.5471], ["O", 0.1668, 0.5808, 0.2904], ["Hf", 0.2789, 0.2109, 0.4971], ["Hf", 0.8104, 0.9127, 0.7473], ["O", 0.1013, 0.6904, 0.545], ["Hf", 0.0513, 0.4247, 0.6498], ["Hf", 0.4642, 0.3326, 0.066], ["Hf", 0.0278, 0.2813, 0.3758], ["Mg", 0.1434, 0.2675, 0.0903], ["O", 0.0431, 0.478, 0.4686], ["Hf", 0.4568, 0.7348, 0.7323], ["O", 0.1577, 0.9186, 0.6874], ["O", 0.6884, 0.93, 0.6067], ["Hf", 0.6894, 0.8307, 0.0097], ["Hf", 0.9097, 0.8016, 0.2359], ["Hf", 0.0216, 0.5365, 0.1642], ["Hf", 0.7818, 0.2172, 0.6028], ["O", 0.3046, 0.7526, 0.8572], ["O", 0.6077, 0.7182, 0.3146], ["O", 0.8754, 0.0728, 0.6908], ["O", 0.959, 0.9993, 0.9156], ["O", 0.065, 0.3645, 0.2182], ["O", 0.2404, 0.4915, 0.6591], ["O", 0.8136, 0.784, 0.8858], ["O", 0.7641, 0.1733, 0.1091], ["O", 0.3225, 0.7029, 0.6012], ["O", 0.9726, 0.2398, 0.01], ["O", 0.5981, 0.7021, 0.6208], ["O", 0.8102, 0.915, 0.1321], ["O", 0.3264, 0.9961, 0.8958], ["O", 0.5511, 0.9132, 0.0895], ["Hf", 0.2775, 0.883, 0.5656], ["O", 0.1162, 0.094, 0.1077], ["O", 0.9208, 0.1601, 0.2802], ["O", 0.1759, 0.5477, 0.0605], ["O", 0.5397, 0.9098, 0.4133], ["O", 0.3766, 0.6305, 0.3601], ["O", 0.6647, 0.3941, 0.3858], ["O", 0.4639, 0.2138, 0.4587], ["O", 0.9146, 0.4987, 0.998], ["O", 0.4738, 0.2993, 0.8374], ["O", 0.6868, 0.9825, 0.8784], ["O", 0.3433, 0.0444, 0.5253], ["O", 0.7273, 0.5622, 0.82], ["O", 0.2881, 0.281, 0.9962], ["O", 0.6896, 0.1353, 0.4499], ["Hf", 0.9302, 0.6444, 0.4974], ["Hf", 0.7422, 0.2432, 0.3001], ["O", 0.7845, 0.2337, 0.8667], ["O", 0.5553, 0.2393, 0.2275], ["O", 0.4246, 0.5046, 0.0106], ["O", 0.2, 0.8715, 0.0492], ["Hf", 0.9282, 0.0703, 0.1158], ["O", 0.1438, 0.1324, 0.8328], ["Hf", 0.676, 0.5246, 0.6335], ["Hf", 0.3276, 0.174, 0.8587], ["Hf", 0.6803, 0.7897, 0.4816], ["Hf", 0.4806, 0.373, 0.368], ["O", 0.8854, 0.5288, 0.6429], ["O", 0.4436, 0.8999, 0.6623], ["O", 0.3719, 0.968, 0.1971], ["O", 0.637, 0.3889, 0.0006], ["Hf", 0.1376, 0.9381, 0.872], ["O", 0.7399, 0.6011, 0.4693], ["O", 0.606, 0.1367, 0.6896], ["Hf", 0.588, 0.5619, 0.9502], ["Hf", 0.6258, 0.1599, 0.8701], ["O", 0.9435, 0.2988, 0.709]]}, "run_times": ["r²SCAN and HSE06 on the channel's crystal in our DFT code (4 atoms): 11 s on 16 vCPUs (Intel Xeon).", "melt, quench and vibrations of the glass with PET-MAD, 6 runs (104 atoms): 1,799 to 2,653 s each on 4 vCPUs (AMD EPYC).", "r²SCAN relaxation of the glass in our DFT code, 6 runs (104 atoms): 200 to 712 s each on 16 vCPUs (AMD EPYC).", "levels of the glass in our DFT code, once with HSE06 and twice with dielectric-dependent PBE0, 6 runs (104 atoms): 451 to 629 s each on 16 vCPUs (AMD EPYC).", "melt and quench of the insulator on the channel with PET-MAD, 10 runs (284 atoms): 1,389 to 2,737 s each on 16 vCPUs (AMD EPYC).", "r²SCAN relaxation of the stack in our DFT code, 10 runs (374 atoms): 408 to 1,107 s each on 16 vCPUs (AMD EPYC, Intel Xeon)."]}